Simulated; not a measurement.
{"formula": "Sr2Au4Sn3Sb", "space_group": "P-4m2", "property": "plasma frequency and Fermi velocity", "method": {"name": "r²SCAN", "program": "The DFT code and BoltzTraP2 26.3.1", "known_error": "In our tests on 28 metals, its plasma frequencies missed the measured ones by 13% in the median and were mostly too high, most of all in the magnets Fe and FeSn, at 1.7 and 2.6 times the measured."}, "notes": ["BoltzTraP2 interpolated the bands from 544 irreducible k-points. The sums over the Fermi surface are at 300 K, without spin–orbit coupling. The plasma frequency is Drude's, unscreened. All electrons are taken to have one mean free path λ, which isn't calculated. Correlations that make electrons heavier are left out."], "structure": {"cell": {"a": 4.763, "c": 11.223}, "sites": [["Sr", "2g", 0, 0.5, 0.2375], ["Au", "1a", 0, 0, 0], ["Au", "1b", 0.5, 0.5, 0], ["Au", "2g", 0, 0.5, 0.6365], ["Sn", "1c", 0.5, 0.5, 0.5], ["Sn", "2g", 0, 0.5, 0.8744], ["Sb", "1d", 0, 0, 0.5]], "relaxed_in": "r²SCAN", "starting_structure": "a calculated one from the Alexandria database"}, "values": {"plasma_frequency_eV": 4.39, "rms_fermi_velocity_1e5_m_per_s": 7.13, "resistivity_times_mean_free_path_1e-16_ohm_m2": 19.4, "lowest_plasma_frequency_eV": 3.29, "highest_plasma_frequency_eV": 4.85, "resistivity_times_mean_free_path_along_best_axis_1e-16_ohm_m2": 15.9, "resistivity_times_mean_free_path_along_worst_axis_1e-16_ohm_m2": 34.2}, "ground_state": {"method": "r²SCAN", "program": "dft", "energy_above_hull_meV_per_atom": 47, "magnetic_order": "none"}, "notes_on_the_results": {"notes": ["The plasma frequency is 4.85 eV in the ab plane and 3.29 along c, with a root mean square of 4.39. On their own k-mesh, these sums have 0.37 states per eV and atom at the Fermi level.", "The resistivity times λ is 15.9 × 10⁻¹⁶ Ω m² in the ab plane and 34.2 along c, with a harmonic mean of 19.4."]}, "run_times": {"this_property": ["r²SCAN single point with band energies (10 atoms, 192 k-points, bands at 40 k-points): 37 s on 4 vCPUs (AMD EPYC).", "r²SCAN single point with band energies, 6 runs (10 atoms, 192 k-points): from 17 s (bands at 92 k-points) to 47 s (bands at 320 k-points) on 16 vCPUs (AMD EPYC), summing to 3.4 min.", "BoltzTraP2, band interpolation and Boltzmann transport, 4 runs (10 atoms): from 6 s (5 bands, 40 irreducible k-points) to 9 s (5 bands, 544 irreducible k-points) on 4 vCPUs (AMD EPYC), summing to 29 s.", "Together these used 59 vCPU-minutes."]}}